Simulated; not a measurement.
{"formula": "Ca2MgPd3Sn4", "space_group": "P-4m2", "property": "relaxed structure and formation energy", "method": {"name": "r²SCAN", "program": "dft", "known_error": "On alloys and other crystals with few anions or none in our tests, it missed measured formation enthalpies by 0.05 eV per atom and volumes by 1.5% on average. Its competing phases and elements may have used any of our builds. Put on one zero, their energies agreed within 0.13 meV per atom in nine of ten, but about one magnetic run in fifty ended in another state."}, "notes": ["A learned potential took the relaxation's first steps, and DFT finished it. No distortion of lower symmetry was looked for, except any that an order of spins or orbitals brings, so the crystal may be unstable against one.", "The values with spin–orbit coupling rest on a further run, with no atom moved. All the others leave it out.", "The hull is built from a list of measured and predicted phases of these elements, in the same method. Most of those were relaxed by a learned potential and then loosely by DFT, which in a few left the potential's cell as it was.", "In our tests the cohesive energies of 22 transition metals missed by 0.4 eV per atom on average, and a compound carries its elements' errors in proportion.", "The states at the Fermi level are averaged over about 0.1 eV.", "A label such as Pd1 counts that element's sites, in the structure's order.", "Our list of phases has no other structure of this formula, so none was compared.", "r²SCAN puts grey tin, the reference for Sn, about 0.1 eV per atom too far below white tin, the metal (against the real difference in Mehl et al., arXiv:2010.07168). So a metal's formation energy can be about 0.1 eV too high for each Sn atom, as our fit to measured intermetallics also finds, with a wide scatter. That changes its energy above the hull only where elemental Sn is a competing phase."], "structure": {"cell": {"a": 4.437, "c": 11.645}, "sites": [["Ca", "2g", 0, 0.5, 0.2532], ["Mg", "1a", 0, 0, 0], ["Pd", "1b", 0.5, 0.5, 0], ["Pd", "2g", 0, 0.5, 0.6306], ["Sn", "1c", 0.5, 0.5, 0.5], ["Sn", "1d", 0, 0, 0.5], ["Sn", "2g", 0, 0.5, 0.8554]], "relaxed_in": "r²SCAN", "before_relaxation": {"source": "a calculated one from the Alexandria database", "space_group": "P-4m2", "cell": {"a": 4.42, "c": 11.933}, "sites": [["Ca", "2g", 0, 0.5, 0.2537], ["Mg", "1a", 0, 0, 0], ["Pd", "1b", 0.5, 0.5, 0], ["Pd", "2g", 0, 0.5, 0.6343], ["Sn", "1c", 0.5, 0.5, 0.5], ["Sn", "1d", 0, 0, 0.5], ["Sn", "2g", 0, 0.5, 0.8549]]}}, "values": {"formation_energy_eV_per_atom": -0.62, "energy_above_hull_meV_per_atom": 81, "cohesive_energy_eV_per_atom": 3.74, "band_gap_eV": 0.0, "states_at_fermi_level_per_eV_per_atom": 0.45, "unenhanced_sommerfeld_coefficient_mJ_per_K2_per_mol_of_atoms": 1.07, "density_g_per_cm3": 6.51, "volume_Å3_per_atom": 22.93, "magnetic_order": "none", "formation_energy_with_spin_orbit_eV_per_atom": -0.617, "band_gap_with_spin_orbit_eV": 0.0, "states_at_fermi_level_with_spin_orbit_per_eV_per_atom": 0.45, "dimensions_of_bonding": 3, "is_polar": false, "nearest_neighbours_Å": {"Pd–Sn": 2.62, "Mg–Sn": 2.79, "Ca–Sn": 3.38}, "neighbours": {"Ca": "8 Sn (4 at 3.38 and 4 at 3.63 Å), 6 Pd (4 at 3.42 and 2 at 3.69 Å) and 2 Mg at 3.69 Å", "Mg": "4 Sn at 2.79 Å, 4 Pd at 3.14 Å and 4 Ca at 3.69 Å", "Pd1": "4 Sn at 2.79 Å, 4 Mg at 3.14 Å and 4 Ca at 3.69 Å", "Pd2": "5 Sn (1 at 2.62 and 4 at 2.69 Å) and 4 Ca at 3.42 Å", "Sn1 and Sn2": "4 Pd at 2.69 Å, 4 Sn at 3.14 Å and 4 Ca at 3.63 Å [distorted cuboctahedron]", "Sn3": "3 Pd (1 at 2.62 and 2 at 2.79 Å), 2 Mg at 2.79 Å and 4 Ca at 3.38 Å"}, "lowest_mixture_of_other_formulas": [{"formula": "CaPdSn2", "space_group": "Cmcm", "share_of_atoms": 0.4, "formation_energy_eV_per_atom": -0.685, "structure_is_from": "the Materials Project"}, {"formula": "Mg2Pd3Sn2", "space_group": "R3m", "share_of_atoms": 0.35, "formation_energy_eV_per_atom": -0.64, "structure_is_from": "OQMD"}, {"formula": "Ca3PdSn3", "space_group": "C2/m", "share_of_atoms": 0.175, "formation_energy_eV_per_atom": -0.795, "structure_is_from": "Alexandria"}, {"formula": "CaPdSn", "space_group": "Pnma", "share_of_atoms": 0.075, "formation_energy_eV_per_atom": -0.843, "structure_is_from": "the Materials Project"}], "energy_above_that_mixture_meV_per_atom": 81}, "notes_on_the_results": {"notes": ["The formation energy is relative to fcc Ca, hcp Mg, fcc Pd (ferromagnetic in r²SCAN, unlike the real metal; the moments lower that metal by about 10 meV per Pd atom) and grey Sn.", "No lower state came from starting with parallel spins."]}, "run_times": {"relaxation_and_ground_state": ["The learned potential PET-MAD, first guess at the structure, which DFT may not use (10 atoms): 14 s on 4 vCPUs (AMD EPYC).", "r²SCAN single point, 5 runs (10 atoms): from 14 s (128 k-points, light settings) to 47 s (384 k-points) on 4 vCPUs (Intel Xeon), summing to 2.4 min.", "r²SCAN relaxation (10 atoms, 196 k-points, 7 steps): 15 s on 16 vCPUs (AMD EPYC).", "r²SCAN single point with band energies (10 atoms, 196 k-points, bands at 121 k-points): 11 s on 16 vCPUs (AMD EPYC).", "r²SCAN single point with density of states (10 atoms, 147 k-points, 1,176-point k-mesh for the density of states): 11 s on 16 vCPUs (AMD EPYC).", "r²SCAN+SOC single point with density of states (10 atoms, 147 k-points, 1,176-point k-mesh for the density of states): 33 s on 16 vCPUs (AMD EPYC).", "Together these used 29 vCPU-minutes."]}}